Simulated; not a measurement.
{"formula": "KFeTiSe3", "space_group": "P2_1/m", "property": "relaxed structure and formation energy", "method": {"name": "r²SCAN", "program": "dft", "known_error": "On magnetic metals in our tests, it missed measured formation enthalpies by 0.08 eV per atom and volumes by 2% on average. Its competing phases and elements may have used any of our builds. Put on one zero, their energies agreed within 0.13 meV per atom in nine of ten, but about one magnetic run in fifty ended in another state."}, "notes": ["A learned potential took the relaxation's first steps, and DFT finished it. No distortion of lower symmetry was looked for, except any that an order of spins or orbitals brings, so the crystal may be unstable against one.", "The hull is built from a list of measured and predicted phases of these elements, in the same method. Most of those were relaxed by a learned potential and then loosely by DFT, which in a few left the potential's cell as it was.", "In our tests the cohesive energies of 22 transition metals missed by 0.4 eV per atom on average, and a compound carries its elements' errors in proportion.", "A label such as Se1 counts that element's sites, in the structure's order.", "Our list of phases has no other structure of this formula, so none was compared.", "Without a U, r²SCAN can turn an insulating sulfide or selenide with moments into a metal, as r²SCAN did GaV₄S₈ in our tests, though most such metals had no gap in HSE06 either.", "r²SCAN can give a metal moments that are too large, or that the real one lacks, and can choose the wrong order.", "r²SCAN puts the magnetic metals Cr, Fe and Co too low in energy beside many of their compounds, so this crystal's energy above the hull may be too high."], "caution": "Some of these results are doubtful; see the notes after them.", "values": {"formation_energy_eV_per_atom": -1.129, "energy_above_hull_meV_per_atom": 18, "cohesive_energy_eV_per_atom": 4.09, "band_gap_eV": 0.0, "states_at_fermi_level_per_eV_per_atom": 0.26, "unenhanced_sommerfeld_coefficient_mJ_per_K2_per_mol_of_atoms": 0.62, "density_g_per_cm3": 4.38, "volume_Å3_per_atom": 23.99, "magnetic_order": "ferrimagnetic", "kind_of_order_is_decided_in_this_method": false, "net_moment_μB_per_formula_unit": 3.0, "dimensions_of_bonding": 3, "is_polar": false, "nearest_neighbours_Å": {"Fe–Se": 2.39, "Ti–Se": 2.55, "K–Se": 3.27}, "neighbours": {"K": "7 Se at 3.27 to 3.40 Å", "Fe": "4 Se (1 at 2.39, 2 at 2.48 and 1 at 2.51 Å) and 2 Fe at 2.58 Å [FeSe₄ tetrahedron, angles 99 to 118°]", "Ti": "6 Se at 2.55 to 2.72 Å [TiSe₆ octahedron, angles 85 to 94°]", "Se1": "1 Fe at 2.39 Å, 2 Ti at 2.64 Å and 3 K (2 at 3.35 and 1 at 3.40 Å)", "Se2": "3 Ti (1 at 2.55 and 2 at 2.60 Å) and 2 K at 3.27 Å", "Se3": "3 Fe (2 at 2.48 and 1 at 2.51 Å), 1 Ti at 2.72 Å and 2 K at 3.36 Å"}, "shortest_distances_of_other_pairs_Å": {"Fe–Ti": 3.25, "Ti–Ti": 3.59, "K–K": 3.78, "K–Fe": 3.9}, "lowest_mixture_of_other_formulas": [{"formula": "KTi3Se6", "space_group": "R-3", "share_of_atoms": 0.417, "formation_energy_eV_per_atom": -1.409, "structure_is_from": "our own calculations"}, {"formula": "KFe2Se3", "space_group": "Cmcm", "share_of_atoms": 0.25, "formation_energy_eV_per_atom": -0.782, "structure_is_from": "the Materials Project"}, {"formula": "K2TiSe3", "space_group": "C2/c", "share_of_atoms": 0.25, "formation_energy_eV_per_atom": -1.456, "structure_is_by_analogy": true}, {"formula": "Fe", "share_of_atoms": 0.083}], "energy_above_that_mixture_meV_per_atom": 18}, "structure": {"cell": {"a": 8.757, "b": 3.782, "c": 9.438, "beta": 112.94}, "sites": [["K", "2e", 0.2138, 0.25, 0.2465], ["Fe", "2e", 0.0756, 0.25, 0.5945], ["Ti", "2e", 0.6629, 0.25, 0.1415], ["Se", "2e", 0.1294, 0.25, 0.8635], ["Se", "2e", 0.5364, 0.25, 0.8483], ["Se", "2e", 0.7669, 0.25, 0.4531]], "relaxed_in": "r²SCAN", "before_relaxation": {"source": "a calculated one from the Alexandria database", "space_group": "P2_1/m", "cell": {"a": 8.763, "b": 3.696, "c": 9.632, "beta": 114.25}, "sites": [["K", "2e", 0.2288, 0.25, 0.2516], ["Fe", "2e", 0.0735, 0.25, 0.5961], ["Ti", "2e", 0.6858, 0.25, 0.1629], ["Se", "2e", 0.1186, 0.25, 0.8596], ["Se", "2e", 0.5359, 0.25, 0.8618], ["Se", "2e", 0.7666, 0.25, 0.4531]]}}, "notes_on_the_results": {"notes": ["The states at the Fermi level are averaged over about 0.1 eV. Its bands overlap so little that this average may be what gives it most of them, so they and the Sommerfeld coefficient are only rough.", "Through its 4 Se, Fe shares edges with 2 Fe and 2 Ti, and corners with 2 Fe (Fe–Se–Fe 99°) and 1 Ti. Through its 6 Se, Ti shares edges with 2 Fe and 4 Ti, and a corner with 1 Fe. That count leaves out K.", "The formation energy is relative to bcc K, ferromagnetic bcc Fe, ω-Ti (lower in r²SCAN than its usual form) and trigonal Se.", "The magnetic order is undecided, since the lowest states are too close to rank with confidence.", "It has no gap, as the valence and conduction bands overlap, by at least 0.18 eV."]}, "run_times": {"relaxation_and_ground_state": ["The learned potential PET-OMat, first guess at the structure, which DFT may not use (12 atoms): 14 s on 4 vCPUs (AMD EPYC).", "r²SCAN single point (12 atoms, 36 k-points, spin-polarised): 72 s on 4 vCPUs (Intel Xeon).", "r²SCAN single point (12 atoms, 120 k-points, spin-polarised, light settings): 34 s on 16 vCPUs (Intel Xeon).", "r²SCAN relaxation, 2 runs (spin-polarised): 32 s (12 atoms, 144 k-points, 10 steps) and 47 s (24 atoms, 80 k-points, 8 steps) on 16 vCPUs (AMD EPYC).", "r²SCAN single point (12 atoms, 120 k-points, light settings): 21 s on 4 vCPUs (Intel Xeon).", "r²SCAN single point, 16 runs (spin-polarised): from 11 s (24 atoms, 60 k-points, light settings) to 2.7 min (48 atoms, 80 k-points) on 16 vCPUs, summing to 9.7 min.", "r²SCAN single point with band energies, 4 runs (12 atoms, 320 k-points, spin-polarised): from 20 s (bands at 25 k-points) to 75 s (bands at 232 k-points) on 16 vCPUs, summing to 3.0 min.", "Together these used 4.0 vCPU-hours."]}}